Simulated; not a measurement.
{"formula": "B", "space_group": "Pnnm", "property": "point defect", "of": {"defect": "Al on B's site", "site": ["B", "4g", 0.3302, 0.9807, 0]}, "method": {"name": "r²SCAN supercell at one k-point, searched from several starting structures in PBEsol, corrected for its size, and set against HSE06's band edges", "program": "VASP 6.6.1, with our DFT code for the band edges and the permittivity, and pydefect 0.10.1 for the correction", "known_error": "This sort of defect wasn't checked systematically, but donors' levels deeper than 0.1 eV were 0.4 eV from measured ones on average, and anion vacancies' 0.6 eV; formation energies were 0.5 eV off for Schottky and Frenkel pairs, nearly all in halides, and a like calculation of neutral oxygen vacancies was 0.8 eV off."}, "notes": ["Only the nearest neighbours are listed, so longer bonds may be left out.", "The remaining notes are on the crystal's structure and ground state.", "A real form can lie above another if it is made at high pressure or temperature. DFT can also misrank two forms, as r²SCAN puts rutile above anatase, and hcp Co above bcc.", "The gap in r²SCAN is typically 20 to 30% too narrow, by our tests."], "caution": "The crystal's structure or ground state is in some doubt; see the notes after the results.", "values": {"host_band_gap_eV": 2.21, "stable_charges": [2, 1, 0], "transition_levels": [{"charges": "+2/+1", "above_valence_band_eV": 0.59, "below_conduction_band_eV": 1.62}, {"charges": "+1/0", "above_valence_band_eV": 0.93, "below_conduction_band_eV": 1.28}], "formation_energy_with_fermi_level_at_valence_band_top_eV": {"+2": 0.67, "+1": 1.26, "0": 2.19}, "formation_energy_with_fermi_level_in_mid_gap_eV": 2.19, "growth_for_these_energies": {"favours_the_defect": "most", "chemical_potentials_from_elements_at_0_K_eV": {"Al": -0.4, "B": 0.0}, "in_equilibrium_with": ["the phases into which the crystal would decompose, in its place", "solid Al₃B₂₈ (structure by analogy)"]}, "unpaired_electrons": {"+2": 0, "+1": 1, "0": 0}, "capture_of_a_carrier": {"charge_before": 1, "captures": "electron", "zero_phonon_line_eV": 1.28, "relaxation_energy_eV": 0.23, "mean_phonon_energy_meV": 81, "huang_rhys_factor": 2.8, "classical_barrier_to_nonradiative_capture_eV": 1.23, "emission_peak_if_radiative_eV": 1.05, "emission_width_at_300_K_eV": 0.33}}, "structure": {"cell": {"a": 5.032, "b": 5.6, "c": 6.935}, "sites": [["B", "4g", 0.1479, 0.2292, 0], ["B", "4g", 0.3302, 0.9807, 0], ["B", "4g", 0.3357, 0.4924, 0], ["B", "8h", 0.1531, 0.4072, 0.2081], ["B", "8h", 0.1606, 0.7192, 0.1253]], "relaxed_in": "r²SCAN", "starting_structure": "a calculated one from the Materials Project"}, "ground_state": {"method": "r²SCAN", "program": "our DFT code", "energy_above_hull_meV_per_atom": 29, "magnetic_order": "none"}, "notes_on_the_results": {"notes": ["Charges from +2 to −2 were calculated, in a supercell of 112 atoms whose images lie 10.1 Å apart. There, at one mean-value k-point, away from Γ, VASP relaxed 16 defect structures with PBEsol, and then, with r²SCAN, the best at each charge that the defect held. A relaxation stops, often at its first step in the second functional, once it is predicted to gain under 4 meV more in the first or 8 meV in the second, and that gain is counted. One that runs out of steps may have up to 50 meV left. The size correction (after Kumagai and Oba) uses a static permittivity of 9 to 21 by axis. Of three sites it is on the one that is lowest at a charge of 0, by 1.41 and 2.42 eV in PBEsol. Its other charges were started only there, and on another site its levels may differ. Of the five sites that B has, only three were calculated.", "Aligned by the mean electrostatic potential, HSE06's valence-band top lies 0.44 eV below r²SCAN's, and its conduction-band bottom 0.16 eV above r²SCAN's, whose gap is 1.61 eV with the supercell's settings. Unless it is said below, a deep level stays put while those edges move, so its depth changes by that edge's shift.", "At a charge of 0, it has 6 B at 1.91 to 2.15 Å, where B had 6 B at 1.67 to 2.07 Å. At a charge of +1, with one unpaired electron, it has 6 B at 1.93 to 2.14 Å, where B had 6 B at 1.67 to 2.07 Å. At a charge of +2, it has 6 B at 1.99 to 2.22 Å, where B had 6 B at 1.67 to 2.07 Å, and lies 0.3 Å off the site, and one B atom has moved 0.8 Å away from the defect's site.", "These energies put the crystal 29 meV per atom above its competing phases of other formulas, which is within the functional's error, so it is taken as level with them, which narrows the chemical potentials' range or fixes them.", "At a charge of +1 the defect can capture an electron from the conduction-band bottom, which frees 1.28 eV. The atoms then move, by 0.7 amu^½ Å in mass-weighted distance, and give 0.23 eV to phonons, so the emission peaks at 1.05 eV. Of that relaxation, 0.02 eV is the correction for the cell's size, mostly for the ions' polarisation beyond it. The motion and its forces are only those within the cell. By the forces that set off that motion, the phonons' mean energy is 81 meV, and so the Huang–Rhys factor is 2.8. That makes the band 0.32 eV wide at half its height in the cold, and 0.33 eV at 300 K. The two states' parabolas cross 1.2 eV up, which is the classical barrier to capture without light. Any error in HSE06's gap passes into these energies. Stiff modes rule the phonons' mean energy, so the Huang–Rhys factor is a lower bound. In our tests in GaN, this method's emission peaks were 0.15 to 0.9 eV too low.", "The remaining notes are on the crystal's structure and ground state.", "Another structure of this formula, a measured one (COD 9017847) in space group R-3m, lies 29 meV per atom below the crystal."]}, "run_times": {"this_property": ["Our DFT code, r²SCAN single point (28 atoms, 48 k-points): 5 s on 4 vCPUs (AMD EPYC).", "Our DFT code, HSE06 single point with band energies (28 atoms, 54 k-points, bands at 7 k-points): 84 s on 16 vCPUs (AMD EPYC).", "Our DFT code, r²SCAN single point with band energies (28 atoms, 108 k-points, bands at 4 k-points): 21 s on 4 vCPUs (AMD EPYC 7R43).", "Our DFT code, r²SCAN DFPT Γ-point phonons, permittivity and Born charges with their ground state (28 atoms, 72 k-points, further k-points of its own for the field's response): 5 s on one H100 GPU.", "pydefect, finite-size charge corrections, 16 runs: 2 s each on 4 vCPUs (Intel Xeon), summing to 32 s.", "Its runs, timed or not, include those on the perfect crystal, and any on an element, but not those behind its hull of competing phases."]}}